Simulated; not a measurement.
{"formula": "ScCu5Al7", "space_group": "Imm2", "property": "Bader charges", "method": {"name": "r²SCAN, with Bader's analysis of the density", "program": "our DFT code", "known_error": "In our tests on over 100 crystals, our DFT code's and VASP's mean charges of an element differed by 0.01 e in the median, and by about 0.3 e at most, in perchlorates, where our DFT code's match a calculation with all the electrons."}, "notes": ["Sites are numbered by element in the order of the structure's list, and are given only where an element's atoms differ by 0.05 e or more.", "A Bader charge is not an oxidation state: in a salt it's usually smaller, and in an alloy it also counts how the atoms share the space.", "Our own script averages the atoms' charges, and gives any maximum of the density on a bond between two like atoms of a non-metal or metalloid to those atoms.", "Electrons between the atoms, as in an electride, count as an atom's unless the density has a maximum there."], "structure": {"cell": {"a": 5.031, "b": 8.586, "c": 8.548}, "sites": [["Sc", "2a", 0, 0, 0], ["Cu", "2b", 0, 0.5, 0.2688], ["Cu", "8e", 0.2488, 0.2534, 0.744], ["Al", "2a", 0, 0, 0.3473], ["Al", "2a", 0, 0, 0.6568], ["Al", "2b", 0, 0.5, 0.7231], ["Al", "4d", 0, 0.2976, 0.4884], ["Al", "4d", 0, 0.3447, 0.0034]], "relaxed_in": "r²SCAN", "starting_structure": "a calculated one from the Alexandria database"}, "values": {"mean_charges_e": {"Sc": 1.46, "Cu": -1.44, "Al": 0.82}, "charges_of_unlike_sites_e": {"Cu1": -0.94, "Cu2": -1.56, "Al1": 0.43, "Al2": 0.94, "Al3": 0.93, "Al4": 0.96, "Al5": 0.75}, "mean_basin_volumes_Å3": {"Sc": 12.0, "Cu": 18.0, "Al": 11.8}}, "ground_state": {"method": "r²SCAN", "program": "our DFT code", "energy_above_hull_meV_per_atom": 0, "magnetic_order": "none"}, "run_times": {"this_property": ["Our DFT code, r²SCAN single point with Bader charges (13 atoms, 500 k-points): 23 s on 16 vCPUs (AMD EPYC)."]}}